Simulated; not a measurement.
{"formula": "Mn2FeRu", "space_group": "I4/mmm", "property": "altermagnetism and spin splitting", "method": {"name": "r²SCAN", "program": "dft", "known_error": "Its classing of a given order agreed with a second analysis for all 137 antiferromagnets in our tests, so it is as sure as the calculated order and structure."}, "notes": ["The remaining notes are on the crystal's structure and ground state.", "r²SCAN puts the magnetic metals Cr, Fe and Co too low in energy beside many of their compounds, so one that has been made can seem unstable, most of all where that element is among its competing phases.", "r²SCAN can give a metal moments that are too large, or that the real one lacks, and can choose the wrong order.", "r²SCAN's large moments on Mn made several metals' volumes over 5% too large in our tests."], "caution": "The crystal's structure or ground state is in some doubt; see the notes after the results.", "structure": {"cell": {"a": 3.676, "c": 7.714}, "sites": [["Mn", "4d", 0, 0.5, 0.25], ["Fe", "2a", 0, 0, 0], ["Ru", "2b", 0, 0, 0.5]], "relaxed_in": "r²SCAN", "starting_structure": "a calculated one from the Alexandria database"}, "values": {"is_altermagnet": false, "largest_spin_moment_within_a_sphere_μB": 3.43}, "ground_state": {"method": "r²SCAN", "program": "dft", "energy_above_hull_meV_per_atom": 76, "magnetic_order": "antiferromagnetic"}, "notes_on_the_results": {"notes": ["In the calculated order, spins are opposed in all of the Mn–Mn pairs at 2.60 Å and in half of the Fe–Mn pairs at 2.66 Å. The real crystal's pattern can be another.", "It isn't an altermagnet, since a translation takes one spin's atoms to the other's, which makes the two spins' bands the same at every k-point. None of the orders that were searched is one.", "The remaining notes are on the crystal's structure and ground state.", "In its magnetic order, a distortion strains the crystal by up to 2.7%, which is averaged out in the structure that is given."]}}